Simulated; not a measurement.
{"formula": "C7H6Br2N4Zn", "space_group": "P2_1/c", "property": "relaxed structure and formation energy", "method": {"name": "r²SCAN+rVV10", "program": "dft", "known_error": "On molecular and organic crystals with hydrogen in our tests, none with a Hubbard U, it put 14 formation energies 0.1 eV per atom below their measured enthalpies, and made volumes 5% too small, on average. Its competing phases and elements may have used any of our builds. Put on one zero, their energies agreed within 0.13 meV per atom in nine of ten, but about one magnetic run in fifty ended in another state."}, "notes": ["The hull is built from a list of measured and predicted phases of these elements, in the same method. Most of those were relaxed by a learned potential and then loosely by DFT, which in a few left the potential's cell as it was.", "The formation energy leaves out zero-point energy, which matters with so much hydrogen.", "An organic compound can lie far above the hull and still keep, since its bonds change only over high barriers.", "The groups are judged by their atoms' distances, and leave out bonds to metals.", "A label such as C1 counts that element's sites, in the structure's order.", "The formation energy is relative to hcp Zn, graphite, N₂ molecules, H₂ molecules and solid Br₂.", "Our list of phases has no other structure of this formula, so none was compared.", "The gap in r²SCAN+rVV10 is typically 20 to 30% too narrow, by our tests."], "values": {"formation_energy_eV_per_atom": -0.131, "energy_above_hull_meV_per_atom": 234, "cohesive_energy_eV_per_atom": 4.72, "band_gap_eV": 3.34, "gap_is_direct": true, "least_direct_gap_eV": 3.34, "density_g_per_cm3": 2.44, "volume_Å3_per_atom": 12.64, "magnetic_order": "none", "covalent_groups_of_non_metals_per_formula_unit": {"C7H6N4": 1}, "dimensions_of_bonding": 1, "is_polar": false, "nearest_neighbours_Å": {"C–H": 1.08, "C–N": 1.3, "C–C": 1.38, "Zn–N": 2.0, "Zn–Br": 2.34}, "neighbours": {"Zn": "2 N at 2.00 and 2.05 Å (98° apart) and 2 Br at 2.34 and 2.38 Å [ZnN₂Br₂ tetrahedron, angles 98 to 117°]", "C1 and C6": "1 H at 1.08 Å and 2 N at 1.30 to 1.37 Å (N–C–N 109 to 110°)", "C2 and C7": "1 H at 1.08 to 1.09 Å, 1 N at 1.34 Å and 1 C at 1.38 to 1.39 Å (N–C–C 121 to 123°)", "C3 and C4": "1 H at 1.08 Å and 2 C at 1.38 to 1.39 Å (C–C–C 118 to 119°)", "C5": "2 C at 1.39 Å and 1 N at 1.42 Å", "N1": "1 C at 1.31 Å, 1 N at 1.37 Å (C–N–N 109°) and 1 Zn at 2.00 Å", "N2": "2 C at 1.34 Å (119° apart) and 1 Zn at 2.05 Å", "N3": "3 C (1 at 1.35, 1 at 1.37 and 1 at 1.42 Å)", "N4": "1 C at 1.30 Å and 1 N at 1.37 Å (C–N–N 106°)", "H1, H2, H3, H4, H5 and H6": "1 C at 1.08 to 1.09 Å", "Br1 and Br2": "1 Zn at 2.34 to 2.38 Å"}, "lowest_mixture_of_other_formulas": [{"formula": "Zn(NH3)2Br2", "space_group": "Pnma", "share_of_atoms": 0.55, "formation_energy_eV_per_atom": -0.655, "structure_is_by_analogy": true}, {"formula": "C", "share_of_atoms": 0.35}, {"formula": "N2", "space_group": "P4_2/mnm", "share_of_atoms": 0.1, "formation_energy_eV_per_atom": -0.047, "structure_is_from": "the Materials Project"}], "energy_above_that_mixture_meV_per_atom": 234}, "structure": {"cell": {"a": 6.686, "b": 18.111, "c": 8.531, "beta": 101.78}, "sites": [["Zn", "4e", 0.1073, 0.1383, 0.3295], ["C", "4e", 0.2772, 0.1141, 0.0314], ["C", "4e", 0.3025, 0.1333, 0.6739], ["C", "4e", 0.325, 0.582, 0.863], ["C", "4e", 0.3519, 0.5984, 0.7098], ["C", "4e", 0.4586, 0.1244, 0.807], ["C", "4e", 0.4821, 0.6963, 0.4367], ["C", "4e", 0.4872, 0.5915, 0.9908], ["N", "4e", 0.2863, 0.1471, 0.1693], ["N", "4e", 0.3297, 0.1164, 0.5273], ["N", "4e", 0.4218, 0.1433, 0.9601], ["N", "4e", 0.4377, 0.1994, 0.1903], ["H", "4e", 0.1561, 0.1565, 0.6849], ["H", "4e", 0.175, 0.0701, 0.9812], ["H", "4e", 0.1808, 0.5611, 0.8836], ["H", "4e", 0.2309, 0.591, 0.605], ["H", "4e", 0.3576, 0.7295, 0.4609], ["H", "4e", 0.4703, 0.5794, 0.1117], ["Br", "4e", 0.0465, 0.7489, 0.1158], ["Br", "4e", 0.1277, 0.5413, 0.2637]], "relaxed_in": "r²SCAN+rVV10", "before_relaxation": {"source": "a measured one from the Crystallography Open Database", "space_group": "P2_1/c", "cell": {"a": 6.787, "b": 18.769, "c": 8.643, "beta": 101.32}, "sites": [["Zn", "4e", 0.1053, 0.1387, 0.3186], ["C", "4e", 0.2747, 0.1162, 0.0208], ["C", "4e", 0.2986, 0.134, 0.6619], ["C", "4e", 0.3358, 0.5823, 0.8737], ["C", "4e", 0.3627, 0.5977, 0.7212], ["C", "4e", 0.4487, 0.1243, 0.7915], ["C", "4e", 0.4899, 0.6954, 0.4528], ["C", "4e", 0.4921, 0.5926, 0.9974], ["N", "4e", 0.2816, 0.1476, 0.1568], ["N", "4e", 0.327, 0.1178, 0.5167], ["N", "4e", 0.4128, 0.1435, 0.9461], ["N", "4e", 0.4313, 0.199, 0.1749], ["H", "4e", 0.1752, 0.152, 0.6749], ["H", "4e", 0.1858, 0.0799, 0.9812], ["H", "4e", 0.2132, 0.5653, 0.8907], ["H", "4e", 0.2612, 0.5907, 0.6332], ["H", "4e", 0.3845, 0.7235, 0.4722], ["H", "4e", 0.4721, 0.5815, 0.098], ["Br", "4e", 0.0485, 0.7458, 0.1283], ["Br", "4e", 0.1158, 0.5415, 0.268]]}}, "measured": ["Measured at an unlisted temperature: a = 6.787 Å, b = 18.769 Å, c = 8.643 Å and β = 101.32° (Ding and Zou, Acta Crystallographica E, 2010; COD 2226985). The relaxed volume is 6.3% smaller. In the measured cell, the relaxed fractional coordinates put every atom but H within 0.14 Å of its measured place, and every H within 0.29 Å. A measured place of H is often rough, above all where it was found with X-rays, which hardly see H and put it too near the atom that it is bonded to."], "notes_on_the_results": {"notes": ["DFT reaches this structure both by itself and after a learned potential has taken the relaxation's first steps. No distortion of lower symmetry was looked for, except any that an order of spins or orbitals brings, so the crystal may be unstable against one.", "Its volume ends 6% smaller than in the measured structure from which it began. The calculation leaves out thermal and zero-point expansion.", "The strongest bonds, judged by their lengths, form chains, and the shortest contact between those is H–H at 2.69 Å. Between atoms other than H it is C–N at 3.16 Å.", "No moments survive from a start with parallel spins.", "The band gap is direct, at Γ."]}, "run_times": {"relaxation_and_ground_state": ["The learned potential PET-MAD, first guess at the structure, which DFT may not use (80 atoms): 47 s on 4 vCPUs (AMD EPYC).", "r²SCAN+rVV10 single point, 2 runs (80 atoms, 10 k-points, spin-polarised): 20 to 23 s each on 16 vCPUs (AMD EPYC).", "r²SCAN+rVV10 relaxation, 4 runs (80 atoms): from 24 s (6 k-points, 7 steps) to 41 s (10 k-points, 11 steps) on 16 vCPUs (AMD EPYC), summing to 2.1 min.", "r²SCAN+rVV10 single point with band energies, 2 runs (80 atoms, 12 k-points): 22 s (bands at 23 k-points) and 29 s (bands at 43 k-points) on 16 vCPUs (AMD EPYC).", "Together these used 61 vCPU-minutes."]}}